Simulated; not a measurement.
{"formula": "BaV6O11", "space_group": "P6_3/mmc", "property": "magnetic ground state among collinear orders", "method": {"name": "r²SCAN", "program": "dft", "known_error": "On oxides and halides that come out as metals without a U in our tests, it told rightly whether a magnet has a net moment or is an antiferromagnet in 25 of 44, and gave moments to 32 of 38 that have no magnetic order. Its competing phases and elements may have used one too. Put on one zero, their energies agreed within 0.13 meV per atom in nine of ten, but about one magnetic run in fifty ended in another state."}, "notes": ["The moments are spins alone, and a site's is that within a sphere whose radius is about 0.4 of its atom's shortest bond.", "A label such as V1 counts that element's sites, in the structure's order.", "The polarisation is averaged over about 0.1 eV.", "Without a U, r²SCAN can turn an insulating oxide or halide with moments into a metal.", "r²SCAN can give a metal moments that are too large, or that the real one lacks, and can choose the wrong order."], "caution": "Some of these results are doubtful; see the notes after them.", "values": {"magnetic_order": "ferromagnetic", "kind_of_order_is_decided_in_this_method": true, "net_moment_μB_per_formula_unit": 10.0, "magnetisation_T": 0.6, "site_moments_μB": {"V1": 1.37, "V2": 1.35, "V3": 1.26, "O3": -0.05}, "spin_polarisation_at_fermi_level_percent": 100, "whole_band_gap_of_the_insulating_spin_eV": 3.45, "list_of_orders": [{"order": "parallel spins", "energy_meV_per_magnetic_atom": 0}, {"order": "spins opposed in all of the V2–V2 pairs at 2.72 Å, none of the V3–V3 pairs at 2.90 Å, half of the V1–V2 pairs at 3.62 Å and all of the V3–V3 pairs at 6.61 Å", "energy_meV_per_magnetic_atom": 30}, {"order": "spins opposed in none of the V2–V2 pairs at 2.72 Å, 2/3 of the V3–V3 pairs at 2.90 Å, none of the V1–V2 pairs at 3.62 Å and 2/3 of the V3–V3 pairs at 6.61 Å", "energy_meV_per_magnetic_atom": 34}]}, "structure": {"cell": {"a": 5.802, "c": 13.227}, "sites": [["Ba", "2c", "1/3", "2/3", 0.25], ["V", "2d", "1/3", "2/3", 0.75], ["V", "4e", 0, 0, 0.1471], ["V", "6g", 0.5, 0, 0], ["O", "4f", "1/3", "2/3", 0.5856], ["O", "6h", 0.8502, 0.7004, 0.25], ["O", "12k", 0.1705, 0.341, 0.0789]], "relaxed_in": "r²SCAN", "starting_structure": "a calculated one from the Materials Project"}, "ground_state": {"method": "r²SCAN", "program": "dft", "energy_above_hull_meV_per_atom": 1}, "notes_on_the_results": {"notes": ["By their coarse meshes of k-points, the list's energies can be several meV off.", "This is the lowest state found from 13 collinear starts. The list's distances and energies, per V, are from rougher runs with fewer k-points, on the structure relaxed from parallel spins. With the two compared states relaxed and with the full k-points, the best other state lies 21 meV per V higher. The list leaves out further states, from +34 up.", "The V ions lie on a symmetry axis and, by a rough count from the net moment, may have their d level partly filled, and no run started from a Jahn–Teller distortion that alternates from ion to ion. So r²SCAN could have missed a gap that needs such a distortion, or an order of the orbitals or charges.", "It is a half-metal, with its gap in the minority spin."]}}